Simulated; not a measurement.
{"step": "Ge–O + HF → Ge–F + H–O", "site": "one of the stack's own Ge–O bonds", "place": "1.4 Å into the amorphous GeO₂ from interface 1, Ge(001) under GeO₂", "stack": "GeO₂ on Ge(001)", "series": ["the reactions of one bond (at Ge131–O192, one of the stack's own Ge–O bonds) in a stack of GeO₂ on Ge(001), by the reagent"], "model": "The clean cell has 193 atoms and is 11.4 × 11.4 Å in the plane. It repeats 18 Å of Ge and 11 Å of amorphous GeO₂, with no vacuum. In the plane the Ge has r²SCAN's lattice constant (a = 5.677 Å). The film is one small, fully bonded network of about 3.6 g/cm³, which stands in for the glass. The channel's atoms with one, two and three bonds to O number 4, 4 and 0 at interface 1, and 1, 4 and 3 at interface 2. The cell is one of 48 networks that were annealed by switching bonds under a model of springs, with six H atoms on chosen sorts of site. The learned potential PET-MAD relaxed the lowest, and r²SCAN chose among eight for a low energy, a clean gap, a small field in the channel and a usual density. The cell was aged until 47 anneals and pushes with PET-MAD proposed nothing that r²SCAN put 0.01 eV lower. r²SCAN then relaxed its atoms and its period. A real interface has many local structures, and this is only one.", "method": "Plane-wave PAW DFT in our DFT code, with waves that fade out about a cutoff of 510 eV and end at 561, the one k-point (¼, ¼, ¼) and 0.01 eV of Gaussian smearing. A model of springs sketched routes for this step, with its possible partners and the sides from which they meet. PET-MAD and another learned potential followed those, and proposed 4 routes. The meta-GGA r²SCAN took a single point at each one's top, and relaxed the ends of each, with all atoms free in a fixed lattice. It ran a climbing-image nudged elastic band of five inner images on 1 of them. The screened hybrid HSE06 then relaxed that route's ends and band again. The values in the double range-separated hybrid HISS are single points on HSE06's structures. The values in r²SCAN+rVV10 and the GGA RPBE are single points on r²SCAN's structures. The periodic images of each stage's fitted dipole are removed by this study's own model of layered dielectrics. Every functional's start, top and end were solved with a search for lower electronic states. This is one step at one site of one model, and another mechanism can be lower. The energies have no vibrations, tunnelling or temperature.", "known_errors": "Against 10 measured activation energies of H₂'s reaction with dangling bonds and of the H's loss, with zero-point terms, HSE06 was 0.35 eV off on average (16% of their size). That missed our marks, but beat predicting no change between like cases. The others' mean misses were: HISS 0.36 eV (17%), r²SCAN 0.39 eV (18%). At the Si and Ge of a channel, its barriers counted from H₂ in the gas were on average 0.33 eV too low (21%), and its energies to free an H atom 0.48 eV too high (18%). Some of the measured barriers count from H₂ dissolved in the oxide, which could move that first error by 0.1 eV (6%) either way. Those are all in Si, SiGe, SiC or SiO₂, and no other material's, passivant's or step's energy was checked. In 162 cases drawn at random, a wider search from another seed found a top over 0.1 eV lower in r²SCAN for 11, by up to 1.05 eV (65% of its barrier). In 124 cases, VASP's r²SCAN barrier on the same structures differed by 0.01 eV on average (0.9%).", "notes": ["In HSE06 and r²SCAN an atom over 5 Å away moves by over 0.4 Å between the ends, so the energies may include a change in the stack itself.", "In r²SCAN the step between the relaxed ends differs from its name, as Ge131–O192 is bonded at both ends.", "In r²SCAN the path passes a well of at least 0.28 eV, so it is more than one step, and only one of its tops was climbed.", "In r²SCAN another route's start, with the reactants placed otherwise, lies 0.13 eV under this one's, so the barrier from there is that much higher.", "The two paths differ in whether Ge131–O192 changes, so some of the functionals' spread may come from that.", "An H lies between its bonds at only one of HSE06's and r²SCAN's tops. So r²SCAN's zero-point terms may not suit the hybrids' barriers, and neither the hybrids' rates nor an isotope ratio is given."], "conventions": "The reaction energy is the end's less the start's. Each is this route's own local minimum, with the reactants or the products side by side, and their lowest form can lie well under it. Atoms keep their numbers in the clean stack, but for added ones and the site's own H, which follow those, and z runs across the layers. Each near atom is given in one periodic image, so a bond may cross the cell's edge. An IAO charge is an atom's charge in our DFT code's intrinsic atomic orbitals.", "bonds_in_HSE06": {"broken": ["Ge131–O192", "F194–H195"], "formed": ["Ge131–F194", "O192–H195"]}, "barrier_eV": {"HSE06": 0.59, "HISS": 0.6, "r²SCAN": 0.46, "r²SCAN+rVV10": 0.44, "RPBE": 0.56}, "reverse_barrier_eV": {"HSE06": 0.62, "HISS": 0.72, "r²SCAN": 0.56, "r²SCAN+rVV10": 0.55, "RPBE": 0.42}, "reaction_energy_eV": {"HSE06": -0.04, "HISS": -0.12, "r²SCAN": -0.1, "r²SCAN+rVV10": -0.11, "RPBE": 0.15}, "eV over the neutral site alone and HF in the gas": {"start": {"HSE06": -0.08, "HISS": -0.12, "r²SCAN": -0.26, "r²SCAN+rVV10": -0.42, "RPBE": 0.21}, "top": {"HSE06": 0.51, "HISS": 0.49, "r²SCAN": 0.2, "r²SCAN+rVV10": 0.02, "RPBE": 0.77}, "end": {"HSE06": -0.11, "HISS": -0.24, "r²SCAN": -0.36, "r²SCAN+rVV10": -0.53, "RPBE": 0.36}}, "agreement_of_the_functionals": {"spread_of_the_barrier": "0.16 eV, or 27% of HSE06's barrier", "all_give_the_reaction_energy_one_sign": false}, "paths": {"HSE06": {"distance_along_it_angstrom": [0.0, 2.06, 4.44, 6.96, 8.14, 9.87, 12.05], "uncorrected_energy_eV": [0.0, 0.13, 0.36, 0.32, 0.59, 0.02, -0.03], "lengths_angstrom": {"Ge131–O192": [1.73, 1.74, 1.75, 1.78, 1.84, 2.0, 2.3], "Ge131–F194": [3.74, 3.24, 2.25, 2.94, 2.24, 1.79, 1.74], "O192–H195": [3.75, 2.68, 2.3, 1.39, 1.12, 0.98, 0.97], "F194–H195": [0.94, 0.95, 0.97, 0.99, 1.22, 2.05, 2.17]}}, "r²SCAN": {"distance_along_it_angstrom": [0.0, 2.24, 3.95, 6.26, 8.62, 10.9, 12.21], "uncorrected_energy_eV": [0.0, 0.12, 0.26, 0.4, 0.12, 0.49, -0.09], "lengths_angstrom": {"Ge131–O192": [1.74, 1.74, 1.75, 1.78, 1.77, 1.86, 1.98], "Ge131–F194": [3.74, 3.18, 2.5, 2.52, 3.23, 2.54, 1.8], "O192–H195": [3.73, 2.63, 2.43, 1.6, 1.44, 0.99, 0.99], "F194–H195": [0.94, 0.96, 0.96, 0.97, 0.98, 1.94, 2.07]}}}, "hydrogen's_vibrations_in_r²SCAN": {"moving_atoms_with_all_others_held": ["H195"], "harmonic_modes_per_cm": {"start": [643, 703, 3464], "top": [571, 1182, 3157], "end": [688, 1234, 3219]}, "note": "The top's unstable mode needs atoms that are held here, so it isn't among these, and the top's zero-point term keeps a mode too many.", "zero_point_energy_to_add_eV": {"barrier": {"H": 0.006, "D": 0.004}, "reverse_barrier": {"H": -0.014, "D": -0.01}, "reaction_energy": {"H": 0.021, "D": 0.015}}}, "rates": {"about": "Estimates as (kT/h) exp(−barrier/kT), with any zero-point term above, and with no entropy or tunnelling. They are for atoms that already lie as at that end, so the supply of a reactant isn't in them. A barrier under 0.15 eV has none, nor has a path with no top between its ends, or an end that is held or that lies over a dip. The isotope ratio is from the harmonic partition functions of the modes above. An error of 0.1 eV is a factor of 18 at 125 °C, and of 6 at 400 °C.", "forward at 125 °C": {"log10_per_second": {"r²SCAN": 7.0, "r²SCAN+rVV10": 7.3, "RPBE": 5.8}, "spread_in_decades": 1.5}, "forward at 400 °C": {"log10_per_second": {"r²SCAN": 9.7, "r²SCAN+rVV10": 9.8, "RPBE": 8.9}, "spread_in_decades": 0.9}, "reverse at 125 °C": {"log10_per_second": {"r²SCAN": 6.0, "r²SCAN+rVV10": 6.1, "RPBE": 7.8}, "spread_in_decades": 1.8}, "reverse at 400 °C": {"log10_per_second": {"r²SCAN": 9.1, "r²SCAN+rVV10": 9.1, "RPBE": 10.1}, "spread_in_decades": 1.0}}, "electrons_in_HSE06": {"gap of Ge, eV": 0.67, "start": {"iao_charges": {"F194": -0.52, "H195": 0.46, "Ge131": 1.64, "O192": -0.8}}, "top": {"iao_charges": {"F194": -0.56, "H195": 0.42, "Ge131": 1.66, "O192": -0.73}}, "end": {"iao_charges": {"F194": -0.52, "H195": 0.39, "Ge131": 1.7, "O192": -0.75}}}, "ends_in_HSE06": {"start": [{"atom": "F194", "bonds_angstrom": {"H195": 0.939}}, {"atom": "H195", "bonds_angstrom": {"F194": 0.939}}, {"atom": "Ge131", "bonds_angstrom": {"O188": 1.716, "O192": 1.734, "O141": 1.747, "O146": 1.754}, "bond_angles_degrees": [105.4, 106.6, 107.9, 110.1, 111.5, 115.1]}, {"atom": "O192", "bonds_angstrom": {"Ge131": 1.734, "Ge89": 1.786}, "bond_angles_degrees": [130.7]}], "end": [{"atom": "F194", "bonds_angstrom": {"Ge131": 1.74}}, {"atom": "H195", "bonds_angstrom": {"O192": 0.973}}, {"atom": "Ge131", "bonds_angstrom": {"F194": 1.74, "O188": 1.742, "O141": 1.753, "O146": 1.755}, "bond_angles_degrees": [96.5, 100.9, 105.6, 113.6, 117.1, 118.7]}, {"atom": "O192", "bonds_angstrom": {"H195": 0.973, "Ge89": 1.806}, "bond_angles_degrees": [109.8]}]}, "near_atoms_in_HSE06_angstrom": {"start": {"H195": [-2.82, -0.67, 1.44], "O192": [0.38, -0.85, -0.51], "F194": [-3.04, -1.43, 0.94], "Ge131": [0.7, -1.57, 1.03], "O182": [-1.97, 1.23, -0.55], "Ge89": [0.45, -1.54, -2.16], "O188": [1.1, -0.29, 2.1], "O146": [-0.61, -2.55, 1.67], "Ge127": [-2.24, 2.06, 0.94], "Ge94": [-1.48, 1.95, -2.09], "O141": [2.08, -2.61, 0.79], "O187": [-0.89, 3.05, 1.4], "Ge86": [-0.37, 0.31, -3.5], "O133": [-2.54, 0.86, 2.2], "O148": [1.98, 2.77, 1.51], "Ge117": [0.51, 2.92, 2.43], "H98": [-3.52, -0.22, -1.18], "O138": [0.26, 1.73, 3.68], "Ge114": [0.85, 0.1, 3.77], "O150": [-1.98, -3.55, -0.72], "Ge122": [-1.21, -3.94, 0.79], "Ge96": [-1.26, -3.36, -2.33], "Ge126": [1.91, -4.34, 0.91], "O156": [0.27, -4.84, 0.45], "Ge93": [-4.41, -1.14, -2.0], "Ge112": [-3.92, 1.02, 3.3], "O139": [-4.96, -0.18, 2.63], "O183": [-4.97, -3.63, 0.71], "Ge97": [5.65, -2.54, -0.48]}, "top, those over 0.1 Å from the start": {"H195": [0.0, 0.0, 0.0], "O192": [0.55, -0.84, -0.5], "F194": [-0.27, 0.38, 1.13], "Ge131": [0.75, -1.62, 1.15], "O182": [-2.07, 1.24, -0.58], "O188": [1.63, -0.9, 2.44], "O141": [1.95, -2.75, 0.53], "O133": [-2.5, 1.0, 2.34], "O148": [1.98, 2.75, 1.32], "Ge117": [0.56, 2.82, 2.33], "H98": [-3.57, -0.33, -1.06], "O138": [0.51, 1.59, 3.54], "Ge114": [1.01, -0.04, 3.82], "Ge126": [1.84, -4.46, 0.82], "O156": [0.19, -4.95, 0.44], "O139": [-4.89, -0.24, 2.51]}, "end, those over 0.1 Å from the start": {"H195": [-0.49, -0.36, -0.57], "O192": [0.09, -1.14, -0.6], "F194": [0.43, 0.25, 1.3], "Ge131": [0.49, -1.45, 1.64], "O182": [-1.79, 1.12, -0.57], "Ge89": [0.36, -1.62, -2.32], "O188": [0.79, -1.3, 3.35], "O146": [-1.02, -2.36, 1.65], "Ge127": [-2.11, 1.97, 0.94], "O141": [1.84, -2.35, 1.0], "O187": [-0.77, 2.98, 1.37], "O133": [-2.43, 0.84, 2.23], "O148": [2.09, 2.82, 1.41], "Ge117": [0.64, 2.84, 2.38], "O138": [0.53, 1.66, 3.61], "Ge114": [0.89, 0.12, 4.33], "O150": [-2.08, -3.42, -0.81], "Ge122": [-1.32, -3.79, 0.71], "Ge96": [-1.35, -3.41, -2.43], "Ge126": [1.81, -4.1, 0.94], "O156": [0.2, -4.61, 0.42], "Ge112": [-3.88, 0.98, 3.2], "O139": [-4.96, -0.12, 2.41]}}, "run_times": ["r²SCAN relaxation in our DFT code (193 atoms): 119 s on 16 vCPUs (AMD EPYC).", "r²SCAN single point with a search for lower states in our DFT code, 4 runs (193 to 195 atoms): 159 to 525 s each on 16 vCPUs (AMD EPYC, Intel Xeon).", "sketches of the reaction's routes from a model of springs: 5 s on 2 vCPUs (AMD EPYC).", "searches for saddles and their ends with a learned potential, and not DFT (195 atoms): 106 s on one shared H100.", "r²SCAN single point in our DFT code, 4 runs (195 atoms): 61 to 90 s each on 16 vCPUs (AMD EPYC).", "r²SCAN relaxation of a reaction's end in our DFT code, 8 runs (195 atoms): 158 to 486 s each on 16 vCPUs (AMD EPYC).", "search of the reaction's routes with the learned potential PET-MAD (195 atoms): 666 s on 16 vCPUs (AMD EPYC).", "r²SCAN elastic band in our DFT code (195 atoms): 1,249 s on 32 vCPUs (AMD EPYC).", "HSE06 relaxation in our DFT code (193 atoms): 317 s on 32 vCPUs (AMD EPYC).", "HSE06 single point with a search for lower states in our DFT code, 3 runs (193 to 195 atoms): 44 to 48 s each on one H200.", "HSE06 relaxation of a reaction's end in our DFT code, 2 runs (195 atoms): 22 to 27 s each on one H200.", "HSE06 elastic band in our DFT code (195 atoms): 167 s on one H100.", "HSE06 single point with a search for lower states in our DFT code (195 atoms): 46 s on one H100.", "HISS single point with a search for lower states in our DFT code, 4 runs (193 to 195 atoms): 56 to 83 s each on one H200.", "RPBE single point with a search for lower states in our DFT code, 4 runs (193 to 195 atoms): 150 to 193 s each on 16 vCPUs (AMD EPYC, Intel Xeon).", "r²SCAN+rVV10 single point with a search for lower states in our DFT code, 4 runs (193 to 195 atoms): 219 to 278 s each on 16 vCPUs (AMD EPYC, Intel Xeon).", "r²SCAN displacements of hydrogen in our DFT code, 3 runs (195 atoms): 320 to 783 s each on 16 vCPUs (AMD EPYC, Intel Xeon)."]}